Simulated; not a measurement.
{"formula": "NiZnSn", "space_group": "P4/nmm", "property": "optical response and colour of a metal", "method": {"name": "r²SCAN", "program": "dft", "known_error": "In our tests on 21 metals, its reflectance near 633 nm missed the measured one by 4 percentage points in the median, but by 19 to 28 in copper, TiN and AuAl₂, and in an earlier test by 38 in VN."}, "notes": ["The spectrum is that of independent particles, without local fields or spin–orbit coupling. The free electrons' damping isn't calculated, but taken as 0.1 eV. The transitions between bands are smeared by 0.1 eV, and their lifetimes, which would smooth peaks and dips, are left out.", "A reflectance is a flat surface's at normal incidence, and the colour is that of its mirror reflection in daylight. They and ε are means over polarisations. The film is free-standing and has that mean ε, and the sunlight is AM1.5G. The sphere is far smaller than the wavelength, and a value for a range is a mean over photon energy. The dip is the lowest clear local minimum from 390 to 750 nm, and its place is only rough.", "The lowest plasmon is taken as the first energy at which ε₁ rises through zero with an ε₂ under 2, or under 5 if that zero is sharp. The strongest peak of energy loss can lie far higher. Over 8 eV ε₁ often grazes zero, so the plasmon can be many eV wide, and another zero could have counted. Its energy hasn't been tested against measurement."], "caution": "The crystal's structure or ground state is in some doubt; see the notes after the results.", "values": {"unscreened_plasma_energy_of_free_electrons_eV": 6.29, "least_unscreened_plasma_energy_over_polarisations_eV": 6.21, "polarisation_of_plasmon_and_onset": "none, as they are those of the mean ε", "lowest_plasmon_eV": 14.16, "interband_onset_eV": null, "reflectance_percent": {"450 nm": 47, "550 nm": 49, "633 nm": 49, "650 nm": 48}, "permittivity_at_633_nm": {"ε1": 0.86, "ε2": 15}, "dip_in_reflectance": {"wavelength_nm": 500, "reflectance_percent": 42}, "interband_ε2": {"0.5 eV": 32, "0.75 eV": 33, "1 eV": 22, "1.25 eV": 15, "1.5 eV": 13, "2 eV": 16, "3 eV": 22, "5 eV": 8.1}, "colour_CIELAB": {"L*": 75, "a*": 4, "b*": 2, "C*": 5}, "sunlight_absorbed_by_an_opaque_piece_percent": 39, "daylight_through_a_10_nm_film_percent": 31, "width_of_hyperbolic_range_eV": 0.0, "absorption_of_a_small_sphere_in_water_um2_per_um3": {"400 to 700 nm": 14, "700 to 1350 nm": 7.1}, "mean_interband_ε2_from_800_to_2500_nm": 23}, "structure": {"origin_choice": 2, "cell": {"a": 4.086, "c": 5.874}, "sites": [["Ni", "2a", 0.75, 0.25, 0], ["Zn", "2c", 0.25, 0.25, 0.2508], ["Sn", "2c", 0.25, 0.25, 0.7144]], "relaxed_in": "r²SCAN", "starting_structure": "a calculated one from the Alexandria database"}, "ground_state": {"method": "r²SCAN", "program": "dft", "energy_above_hull_meV_per_atom": 62, "magnetic_order": "none"}, "notes_on_the_results": {"notes": ["The free electrons' plasma energy is 6.29 eV (6.2 across c and 6.4 along c). The mean ε₁ first rises through zero at 1.90 eV, but with an ε₂ of 15 that is too damped to count as a plasmon. The lowest zero that is sharp, or has little loss, is the plasmon at 14.16 eV.", "Up to 8 eV, the mean ε₂ of the transitions between bands has a local peak of 22 at 3.0 eV. It is already over 1 at 0.3 eV, the lowest energy that is looked at, so no onset is given. A clear window, in which it stays under 1 just above the plasmon, is looked for only where the plasmon lies under 5 eV.", "At 633 nm, by axis, ε is −1.6 + 17i across c and 5.8 + 13i along c. Depending on the polarisation, it reflects 53% across c and 41% along c, a contrast of 11 points by the unrounded values.", "Between 0.5 and 5 eV, a small sphere of it in water absorbs with its most prominent peak at 2.35 eV, where its cross-section for each volume is 18 μm² per μm³ and ε is −0.72 + 12i for the polarisation that absorbs most. By 5 eV that cross-section has risen further, to 68. The sphere's plasmon needs ε₁ near −3.5 and a small ε₂.", "From 1.77 eV to 2.38 eV, ε₁ is negative for one polarisation and positive for another, and that is the widest of several such stretches. But to count as hyperbolic it has to be larger in size than ε₂ in both, and no such range is 0.05 eV wide. Within that stretch it comes nearest at 2.26 eV, where ε is −2.6 + 13i across c and 2.8 + 14i along c.", "The remaining notes are on the crystal's structure and ground state.", "The crystal's relaxation began in space group P2_1/m with 6 atoms in the primitive cell, and ended within 0.03 Å of the higher symmetry of space group P4/nmm.", "Another structure of this formula, one from OQMD in space group F-43m, lies 26 meV per atom below the crystal."]}, "run_times": {"this_property": ["r²SCAN single point with independent-particle optics (6 atoms, 640 k-points, 320-point k-mesh for the optics, 86 bands, k·p interpolation between the k-points): 1.9 min on 4 vCPUs (Intel Xeon)."]}}